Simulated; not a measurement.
{"film": "amorphous In–Ga–Zn oxide (In:Ga:Zn = 1:2:1)", "defect": "one added H", "series": "Added H atoms in amorphous In–Ga–Zn oxide (In:Ga:Zn = 1:2:1), from site to site", "method": "Plane-wave PAW DFT in our DFT code, at the one k-point (¼, ¼, ¼) and at the film's own fixed lattice. r²SCAN found the structures, with the middle of a smooth cutoff at 330 eV in the searches and then at 540 eV. HSE06, DD-PBE0 and HISS are single points at those structures, at 510 eV. DD-PBE0 has 1/ε∞ = 0.287 of exact exchange, by the film's calculated ε∞, and HISS is a double range-separated hybrid. An even number of electrons was relaxed without spin, and then tested for a lower magnetic state in r²SCAN, but in the hybrids only at saddles with a narrow gap. \"HSE06, relaxed\" is no single point, but has each structure converged again in HSE06. At each charge DFT relaxed starting structures about the site, and for a full shell that stayed there a learned potential proposed more. The lowest form at the site was taken, which needn't be the lowest in the cell. Where hops were searched, it then settled, step by step, into any lower minimum that it reaches with its electrons kept, either over less than 0.2 eV or, if that minimum is no hop away, by a way no higher than its lowest hop. Values are for the settled form unless they say otherwise. H was searched throughout one sphere, of radius 3.5 Å about an O, so its forms lie at different places. At +1 it's a hydroxyl. At −1 it was searched as H⁻ on metal, and separately as a hydroxyl beside two electrons that metals trap within 4.2 Å of the H, and a level takes the lower of those in each method unless it says otherwise. That second search mostly began by drawing two metals together as the O between them made way. It had no learned potential, hops or settling, so how fast its form arises is unknown, and charge 0 wasn't started from it. A formation energy has the Fermi level at the conduction edge, counts O from ½O₂ and H from ½H₂ at rest, and has Kumagai and Oba's correction for a charge's images. A level (q/q′) is the Fermi level at which those charges tie. Levels are counted from the same method's conduction edge in the perfect cell, with its atoms at rest, so a negative one is in the gap and a positive one in the band. That edge is at Γ, from a 2×2×2 mesh. Electrons that spread over more than a quarter of the atoms are the band's, and give no value. Atoms' shares and charges, lengths and harmonic wavenumbers are r²SCAN's. A free energy adds the ideal gas and three modes for each atom that comes or goes, and no other change in the film's vibrations or edges. To see whether the glass itself had relaxed, each full shell's form was undone, with any missing O put back in the best of up to 25 holes. A form one hop away wasn't, and may include such a gain. It's the end of one of the lowest few hops, and others may end lower. In, Ga and Zn count as bonded to O within 2.65, 2.35 and 2.5 Å, and to H within 2.45, 2.2 and 2.25. A bond to O is broken or made if it passes that by 0.15 Å on both sides. Coordinates are in Å from the O, the vacant site, the H or the middle of two H.", "film's_making": "The film is modelled by 8 cubic, periodic and stoichiometric cells of 171 atoms, with no surface and no hydrogen of their own. A learned potential cooled each from a melt, at 10 K/ps from 1,900 to 700 K, at no pressure. r²SCAN relaxed the cells to zero pressure, though a cube keeps a shear stress of about 1 GPa, and aged them: it put a vacancy (neutral, and +2) or a proton at each O, or a hydride beside each metal atom, relaxed, undid that and relaxed again, and kept any form that was over 0.04 eV lower with no O–O or metal–metal bond. A wider search can still find lower ones. A sputtered or ALD film isn't made so, and its structure may differ.", "known_errors": "At 34 sites r²SCAN's search was repeated with twice the effort and another seed. Of their 60 forms, 49 kept their energy within 0.05 eV. Seven came out lower, by up to 0.4 eV (about 30% of r²SCAN's gap), and four higher, by up to 0.75. Forms in five compositions were relaxed again in cells eight times as large, in r²SCAN at the lower cutoff and with no new search. Some bare vacancies then gave their electrons to the band, and fell by 0.4 to 1.5 eV (30% of r²SCAN's gap or more), so the small cell can hold forms that a film wouldn't. They were all three neutral ones whose filled level lay within 0.3 eV of the conduction edge, three of 13 from there to 0.7, and seven of nine at +1 within 0.6, but none of 13 deeper forms. With electrons kept at the defect, 39 levels moved by 0.05 eV (root mean square; 4% of that gap), and 81 formation energies by 0.06, but 20 others, in which more than five atoms move over 0.5 Å, by 0.18 (15%). At the same structures, 16 r²SCAN levels differed in VASP by 0.04 eV, and 40 formation energies by 0.07 (root mean squares; 3 and 5% of the gap). From each method's conduction edge, 29 levels lay on average 0.57 eV higher in r²SCAN than in the RPA with G₀W₀'s edge, and 0.40 higher in HSE06 (19 and 14% of G₀W₀'s gap). DD-PBE0's and HISS's differed from the RPA's by 2 and 5% of it (root mean squares), though their gaps are 17% wider. Those tests were made before the hydroxyl was searched at −1. With about twice the starts its energy stayed within 0.05 eV at 17 of 24 sites, fell at six, by up to 0.3 eV (about 25% of r²SCAN's gap), and rose at one, by 0.4. A site then also starts from the whole cell's other minima, which lowered about one in eight, by a median of 0.3 eV and up to 1.2. Others may be missed by as much. In cells eight times as large, 20 forms with two electrons trapped beside one H were relaxed again too. Five of the nine whose filled level lay over r²SCAN's conduction edge or within 0.3 eV of it gave them to the band, but none of 11 deeper ones. With their electrons kept, their levels moved by 0.05 eV (root mean square; 3% of r²SCAN's gap). With the hydroxyl, 13 r²SCAN levels differed in VASP by 0.02 eV (2% of the gap), and 11 lay on average 0.57 eV over the RPA's, HSE06's 0.36 over, DD-PBE0's 0.04 under and HISS's 0.06 over (19, 12, 1 and 2% of G₀W₀'s gap). The correction for images puts its whole charge at the H, which by a model of two point charges lowers its level by about 0.02 eV.", "lab_check": "We found no measured thermodynamic level or formation energy of this defect in an amorphous film, so those and their trends with composition are unchecked. r²SCAN and HSE06 make H a shallow donor in crystalline ZnO, In₂O₃ and β-Ga₂O₃, as H or muonium is observed to be, while DD-PBE0 and HISS put its (+1/−1) level 0.3 eV under β-Ga₂O₃'s conduction edge. In dense amorphous InGaZnO₄ each method makes the lowest H⁺ stabler than the lowest H⁻ up to the conduction edge, in all eight cells, and in HSE06 no neutral atom was stable at any of 58 sites, as measured carriers and muons imply. A hydroxyl beside two trapped electrons, which was searched after that check, is stabler than the cell's lowest H⁺ at the edge in one of them in DD-PBE0 and HISS, and in none in r²SCAN or HSE06. With no bar set, H⁻'s filled level there (at the 50 or so sites where it stood out from the valence band) was on average 27% shallower in HSE06 than a measured state that grows with H but may be OH's, and 3 to 6% deeper in HISS and DD-PBE0. Five of hydrogen's harmonic wavenumbers in crystalline ZnO and In₂O₃ were 5.3% from measured ones in r²SCAN (root mean square, with the stretches' anharmonicity taken out), which just misses our bar of 5%. HSE06's gap of amorphous InGaZnO₄ is 21% under measured ones, and DD-PBE0's and HISS's are 8 to 9% over.", "cell": {"atoms": "In18 Ga36 Zn18 O99", "side_Å": 12.97, "film's_density_g/cm³": 5.66}, "site": "cell 4, site 81, an O that was chosen at random, apart from its cell's others", "cell's_gap_eV": {"r²SCAN": 1.41, "HSE06": 2.56, "DD-PBE0": 3.64, "HISS": 3.5, "HSE06, relaxed": 2.61}, "calculated_static_permittivity_in_the_correction": 12.2, "charges": [{"charge": "+1", "starting_structures": "57, of which 19 went to another place or bonding", "hydrogen_is": "a hydroxyl", "hydrogen": [{"nearest_O_Å": 0.977, "next_O_Å": 2.11, "between_those_O_Å": 3.0, "nearest_O's_metals": "Ga at 1.87 Å (4 O), In at 2.21 Å (6 O), Zn at 2.30 Å (5 O)", "Bader_charge_e": 0.62}], "from_the_chosen_site_Å": 2.75, "film's_change": {"furthest_move": "O by 0.23 Å"}, "atoms_within_3.5_Å_xyz": "H 0.00 0.00 0.00; O 0.45 -0.28 0.82; O -0.07 1.17 -1.75; Ga 1.21 1.19 1.69; Zn 1.82 -1.95 0.04; In -0.78 -1.72 1.96; O 2.43 -0.51 -1.22; O -0.03 2.48 1.21; Ga 1.83 1.12 -1.77; In -1.05 2.72 -0.65; O -2.57 -1.27 0.94; O 0.07 -3.02 0.44; O -2.76 1.53 -0.13; Ga -0.86 0.53 -3.32", "H's_wavenumbers_cm⁻¹": [3539, 1033, 711], "formation_energy_eV": {"r²SCAN": -0.33, "HSE06": -0.1, "DD-PBE0": 0.35, "HISS": 0.29, "HSE06, relaxed": -0.06}, "of_which_the_images'_correction_in_r²SCAN_eV": 0.13, "a_lower_form_one_hop_away": {"hop": "the proton moves to another O", "barrier_in_r²SCAN_eV": 0.52, "formation_energy_eV": {"r²SCAN": -0.8, "HSE06": -0.61, "DD-PBE0": -0.19, "HISS": -0.38, "HSE06, relaxed": -0.58}}, "to_add_for_a_free_energy_eV": {"for its H, against 0.05 bar of H₂": {"250 °C": 0.57}}}, {"charge": "0", "searched_without": "any start from the hydroxyl beside trapped electrons, which with one electron may be a form too, and the lowest", "starting_structures": "2, of which 2 gave electrons to the conduction band", "no_form": "r²SCAN found none here, and the hybrids weren't tried."}, {"charge": "−1", "searched_as": "H⁻ on metal", "starting_structures": "45, of which 10 went to another place or bonding and 10 gave electrons to the conduction band", "hydrogen_is": "H on metal", "hydrogen": [{"nearest_O_Å": 2.513, "its_metals": "In at 1.75 Å (5 O)", "Bader_charge_e": -0.41}], "from_the_chosen_site_Å": 2.96, "film's_change": {"furthest_move": "O by 0.64 Å", "move_over_0.5_Å": "1 O"}, "atoms_within_3.5_Å_xyz": "H 0.00 0.00 0.00; In 1.68 -0.44 -0.25; Ga -2.00 -0.83 -0.55; O -1.14 -0.54 -2.17; O -0.04 2.21 -1.22; O -2.43 0.74 0.30; O 1.54 -1.04 1.88; Ga -0.03 0.90 -2.56; O -1.54 -2.20 0.54; O 1.41 -0.37 -2.54; O 1.23 -2.60 -0.67; Zn -1.72 2.51 -0.30; O 2.67 1.50 -0.04; In 0.20 -2.71 1.52; Ga -2.14 1.04 2.12; O -1.23 -0.10 3.22; In 0.20 -2.33 -2.57", "H's_wavenumbers_cm⁻¹": [1719, 745, 636], "highest_filled_Kohn–Sham_level_with_over_8%_on_H,_where_near_or_over_the_valence_edge_eV": {"r²SCAN": -1.3, "HSE06": -2.24, "DD-PBE0": -3.26, "HISS": -3.07, "HSE06, relaxed": -2.23}, "formation_energy_eV": {"r²SCAN": 0.96, "HSE06": 0.75, "DD-PBE0": 0.29, "HISS": 0.4, "HSE06, relaxed": 0.74}, "of_which_the_images'_correction_in_r²SCAN_eV": 0.12, "to_add_for_a_free_energy_eV": {"for its H, against 0.05 bar of H₂": {"100 °C": 0.31, "250 °C": 0.43}}}, {"charge": "−1", "searched_as": "a hydroxyl beside two trapped electrons", "starting_structures": "102, of which 38 gave electrons to the conduction band, 3 trapped their charge elsewhere in the film and 27 went to another place or bonding", "hydrogen_is": "a hydroxyl", "hydrogen": [{"nearest_O_Å": 1.003, "next_O_Å": 1.6, "between_those_O_Å": 2.57, "nearest_O's_metals": "Ga at 1.89 Å (4 O), In at 2.31 Å (6 O)", "Bader_charge_e": 0.61}], "trapped_electrons": {"of_the_highest_filled_level": "In with 3 O has 32% (and gains 0.90 e)"}, "from_the_chosen_site_Å": 1.36, "film's_change": {"furthest_move": "O by 1.19 Å", "move_over_0.5_Å": "7 O", "bonds_broken": "6 In–O and 1 Ga–O", "bonds_made": "1 In–O and 2 Ga–O"}, "atoms_within_3.5_Å_xyz": "H 0.00 0.00 0.00; O -0.74 -0.41 0.55; O 1.13 0.20 -1.13; Ga 0.26 -1.72 1.47; In -2.17 0.28 -1.14; Ga 0.73 -1.38 -2.12; O 1.51 1.59 1.55; O -0.99 2.05 -1.46; O -1.13 -1.20 -2.25; In 2.75 0.39 0.29; O 2.06 -1.30 1.47; Ga 0.72 1.82 -2.08; In -0.80 2.41 1.41; Zn 0.94 0.59 3.15; O -0.12 -1.12 3.21", "H's_wavenumbers_cm⁻¹": [2948, 1334, 857], "trapped_electrons'_Kohn–Sham_level_eV": {"r²SCAN": 0.13, "HSE06": -0.3, "DD-PBE0": -1.16, "HISS": -0.64, "HSE06, relaxed": -0.49}, "formation_energy_eV": {"r²SCAN": 1.17, "HSE06": 0.88, "DD-PBE0": 0.48, "HISS": 0.78, "HSE06, relaxed": 0.85}, "of_which_the_images'_correction_in_r²SCAN_eV": 0.11, "relaxed_at_+1,_in_r²SCAN_at_the_lower_cutoff": {"over_the_form_given_at_+1_eV": 0.64, "film's_furthest_atom_from_its_first_place_Å": 1.13}}], "level_(+1/−1)_from_the_conduction_edge_eV": {"r²SCAN": 0.64, "HSE06": 0.42, "DD-PBE0": -0.03, "HISS": 0.05, "HSE06, relaxed": 0.4}, "that_level_with_each_form_at_−1_eV": {"searched as H⁻ on metal": {"r²SCAN": 0.64, "HSE06": 0.42, "DD-PBE0": -0.03, "HISS": 0.05, "HSE06, relaxed": 0.4}, "searched as a hydroxyl beside two trapped electrons": {"r²SCAN": 0.75, "HSE06": 0.49, "DD-PBE0": 0.06, "HISS": 0.24, "HSE06, relaxed": 0.46}}, "that_level_with_the_lower_forms_one_hop_away_eV": {"r²SCAN": 0.88, "HSE06": 0.68, "DD-PBE0": 0.24, "HISS": 0.39, "HSE06, relaxed": 0.66}, "stable_charge_at_the_conduction_edge,_before_any_hop": {"r²SCAN": "+1", "HSE06": "+1", "DD-PBE0": "−1", "HISS": "+1", "HSE06, relaxed": "+1"}, "those_methods_agree_on_it": false, "notes": ["In DD-PBE0, the other charge is the stable one after that hop.", "In the second form at −1, in r²SCAN, the highest filled level lies over the conduction edge or within 0.3 eV of it, so in a larger cell the band may take its electrons.", "In the second form at −1, the film doesn't go back once the defect is undone, but in r²SCAN stays 0.20 eV over where it began."], "note_on_the_runs": "A run of rough relaxations has up to four, with the time of all and the steps of the longest.", "run_times": ["rough r²SCAN relaxations of a search, in our DFT code, 31 runs (171 to 172 atoms): 70 to 621 s each on 8 vCPUs (AMD EPYC, Intel Xeon).", "relaxations with a learned potential, and not DFT, 2 runs (172 atoms): 7 to 8 s each on one shared H100.", "r²SCAN relaxation and single point, in our DFT code, 4 runs (171 to 172 atoms): 199 to 630 s each on 8 vCPUs (AMD EPYC, Intel Xeon).", "single points in HSE06, DD-PBE0, HISS, with the search for lower states, in our DFT code, 3 runs (171 to 172 atoms): 39 to 73 s each on one H200.", "HSE06 relaxation and single point, in our DFT code, 3 runs (171 to 172 atoms): 22 to 29 s each on one H200.", "r²SCAN force constants by finite differences, in our DFT code, 3 runs (172 atoms): 299 to 1,242 s each on 8 vCPUs (AMD EPYC, Intel Xeon).", "the molecule H₂ in each method, in our DFT code (2 atoms): 43 s on one H200.", "rough r²SCAN relaxations of a search, in our DFT code, 28 runs (171 to 172 atoms): 117 to 3,104 s each on 4 vCPUs (AMD EPYC, Intel Xeon).", "single points in HSE06, DD-PBE0, HISS, with the search for lower states, in our DFT code (172 atoms): 62 s on one H100.", "HSE06 relaxation and single point, in our DFT code (172 atoms): 32 s on one H100.", "rough r²SCAN relaxations of a search, in our DFT code (171 atoms): 12 s on one H200.", "r²SCAN relaxation and single point, in our DFT code (171 atoms): 13 s on one H200.", "single points in r²SCAN, HSE06, DD-PBE0, HISS, with the search for lower states, in our DFT code (171 atoms): 143 s on one H200.", "single points in HSE06, with the search for lower states, in our DFT code (171 atoms): 35 s on one H200."]}